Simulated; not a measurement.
{"capacitor": "A film of polar (Pca2₁) HfO₂ (111), 6 cation planes thick, at the polar bulk's lattice, between Si-ended NiSi₂(111) electrodes", "model": "It's a periodic stack at 0 K, which starts as one domain with abrupt, coherent interfaces, though the search may move their outermost anions. One slab of the electrode joins the film's top to the next image's bottom, which shorts the capacitor. The cell's area is 44.9 Å², each plane has 4 of the film's cations, and the electrodes are strained onto it. Unless a change is named, the film starts stoichiometric, with each face ending in a whole plane of O, one for each outermost cation. Its polar axis is at about 55° to its normal. Polarisation is counted from the cubic fluorite's, with every O kept between its two planes of cations.", "method": "Plane-wave PAW DFT in VASP 6.6.1 at 520 eV, with 4 irreducible k-points, Gaussian smearing of 0.15 eV and no spin. For each face the learned potential PET-MAD proposed structures, from a basin-hopping search of the registry and the outermost atoms' places, at one orientation of the electrode. Where it found several low ones, they were ranked by three DFT steps each, in a film of 4 cation planes whose middle was held as in the bulk. The whole stack's atoms and its third cell vector were then relaxed in r²SCAN+rVV10, with PET-MAD proposing the steps. Every other method is a single point on that structure. A barrier is the distance from the Fermi level to the film's band edge, extrapolated to its outermost cations along the straight line of the electrostatic potential at its middle's atoms, whose slope is the field. In a polar (001) fluorite that line is fitted with a tail from each face, which falls to 31% a plane, so its field is the one that the middle would have without the faces' distortions. r²SCAN+rVV10's edges are those of a crystal that repeats the film's middle, on a Γ-centred mesh and without spin–orbit coupling. Each other method's edges are those, moved by its difference from r²SCAN+rVV10 in the bulk. r²SCAN+rVV10, PBEsol, LDA and RPBE, whose gaps are too small, are each self-consistent in the whole stack. The values with HSE06's edges keep r²SCAN+rVV10's potential and Fermi level in the stack. The polarisation is the Berry phase of the crystal that repeats the middle, and the displacement field adds the electrons' response to the film's field, by PBEsol's optical permittivity. A layer's offset is null where it lacks a fifth or more of the bulk's anions. A contact is a pair within 1.2 times the sum of its covalent radii, and isn't a bond where anions lie between two metals.", "known_errors": "These ideal interfaces miss our marks against measured ones, which are rough, oxidised and full of defects. Our 52 barriers with HSE06's edges are a mean of 0.6 eV (28%) off, counting three that we couldn't calculate as wholly wrong, and their changes between electrodes 0.47 eV (94%), with 71% of signs right. In GaN the Fermi level always came out too near the valence band, by up to 1.2 eV. In our own tests, HSE06 in the whole stack differed from its edges alone by a mean of 0.15 eV, and by up to 0.7 (25%). An electrode twice as thick moved two stacks' barriers by up to 0.07 eV (3%), and Quantum ESPRESSO matched VASP's PBEsol barriers to a mean of 0.01 eV (under 1%). The barriers' changes on switching also miss our mark. Eight are a mean of 0.7 eV (130%) from measured ones, which is worse than guessing no change. SrRuO₃'s screening length on BaTiO₃ is 2.1 and 3.4 times two measured ones. An electrode twice as thick moved two stacks' changes by 0.05 eV (14 and 10%). Faces of nearly the same energy can have very different barriers, and the search can miss a lower one. Between HfO₂, Hf₀.₅Zr₀.₅O₂ and ZrO₂ on one electrode, beyond the usual shift between those films, 30% of the barriers differed by over 0.25 eV (14% of their mean), and the worst by 2.5 eV, which can reverse the change on switching. So such a difference may come from the face that was found, and not from the film or electrode.", "numerical_checks": "The relaxation took 4 DFT points, and left a largest force of 0.021 eV/Å. A single point with spin ended with no moment over 0.05 µB. A finer k-mesh moves PBEsol's barriers by up to 0.022 eV (0.5% of its gap), and the voltage across the film from 0.417 to 0.399 V (by 4%).", "doubts": ["The electrode is strained by up to 6.5%."], "the_film's_bulk": {"lattice": "stress-free", "atoms_in_its_cell": 12, "that_cell's_r²SCAN+rVV10_edges_A": [5.221, 5.012, 5.035], "angles_deg": [90.0, 90.0, 90.0], "gaps_eV": {"r²SCAN+rVV10": 4.95, "PBEsol": 4.36, "LDA": 4.28, "RPBE": 4.54, "TASK": 5.82, "HSE06": 6.12}, "the_polar_phase's_r²SCAN+rVV10_polarisation_across_the_film_uC_per_cm2": 32.0, "its_PBEsol_optical_permittivity": 5.09}, "the_electrodes": {"crystal": "fluorite-type NiSi₂", "face": "Si-ended NiSi₂(111)", "r²SCAN+rVV10_bulk_a_b_c_A": [5.373, 5.373, 5.373], "principal_strains_to_fit_the_film_percent": [-4.0, -6.5], "atomic_planes": 9, "atoms_in_its_first_plane": {"Si": 4}}, "on_switching": {"about": "The downward state is the upward one inverted. Each polarity has its own lowest interfaces, so these include any change in their bonding or registry, which a real electrode may not follow. The effective screening length is ε₀ times the barrier's change over the displacement field's, and is negative where that bonding outweighs the imperfect screening.", "either_electrode": {"electron_barrier_with_the_polarisation_pointing_away_less_towards_it_eV": {"r²SCAN+rVV10": -0.48, "PBEsol": -0.42, "LDA": -0.42, "RPBE": -0.43, "the_methods_agree_in_sign": "yes", "PBEsol_on_a_finer_k-mesh": -0.4}, "r²SCAN+rVV10_effective_screening_length_A": -0.055}}, "polarised_upwards": {"outcome": "It stays polar, with 116% of the bulk's polarisation across its middle.", "between_the_outermost_cation_planes_A": 14.69, "barriers_at_the_bottom_and_top_eV": {"HSE06's edges on r²SCAN+rVV10's line-up": {"for_electrons": [1.69, 2.17], "for_holes": [4.47, 3.99]}, "r²SCAN+rVV10": {"for_electrons": [1.26, 1.74], "for_holes": [3.72, 3.24]}, "PBEsol": {"for_electrons": [1.04, 1.46], "for_holes": [3.36, 2.94]}, "LDA": {"for_electrons": [0.95, 1.36], "for_holes": [3.37, 2.95]}, "RPBE": {"for_electrons": [1.17, 1.6], "for_holes": [3.42, 2.98]}, "PBEsol_on_a_finer_k-mesh": {"for_electrons": [1.04, 1.44], "for_holes": [3.36, 2.96]}}, "upward_field_in_the_film_MV_per_cm": {"r²SCAN+rVV10": 3.3, "PBEsol": 2.8, "LDA": 2.8, "RPBE": 3.0}, "r²SCAN+rVV10_in_the_middle": {"upward_polarisation_of_its_structure_at_no_field_uC_per_cm2": 37.0, "upward_displacement_field_uC_per_cm2": 38.5, "strain_across_the_film_percent": 0.0}, "r²SCAN+rVV10_cation_planes_from_the_bottom": {"height_A": [0.0, 2.94, 5.88, 8.82, 11.76, 14.69], "cations'_offset_above_their_layer's_anions_A": [0.15, 0.19, 0.19, 0.19, 0.19, 0.23], "that_offset_in_the_bulk_A": [0.17, 0.17, 0.17, 0.17, 0.17, 0.17], "states_at_the_Fermi_level_per_eV_and_cation": [0.028, 0.0025, 0.00013, 0.00021, 0.0042, 0.067], "nearest_phase_of_each_layer": ["polar upwards, but distorted", "polar upwards", "polar upwards", "polar upwards", "polar upwards", "polar upwards, but distorted"], "cations'_mean_Bader_charge_e": [2.58, 2.66, 2.66, 2.66, 2.66, 2.51]}, "r²SCAN+rVV10_interfaces": {"bottom": {"outermost_cations_to_the_electrode's_first_plane_A": 2.6, "that_plane's_buckling_A": 0.27, "outermost_non-metals'_heights_beyond_those_cations_A": {"O": [0.42, 0.49, 0.96, 1.19]}, "contacts_from_the_film_to_the_electrode": [{"pair": "O–Si", "per_nm2": 6.7, "shortest_and_mean_A": [1.69, 1.74]}, {"pair": "Hf–Si", "per_nm2": 22.3, "shortest_and_mean_A": [3.09, 3.28]}, {"pair": "Hf–Ni", "per_nm2": 4.5, "shortest_and_mean_A": [3.14, 3.14]}], "the_film_is_reconstructed_here": "Its atoms under the outermost cations lie up to 0.5 Å from the bulk's sites.", "Bader_charge_of_the_electrode's_nearer_half_e_per_nm2": 3.06, "outermost_non-metals'_mean_Bader_charges_e": {"O": -1.39}, "search": "PET-MAD relaxed 192 structures, and DFT tried 4. In J/m² over the chosen one they had 0.00, 0.02, 0.29, 0.30 in r²SCAN+rVV10, roughly, and 0.00, 0.05, 0.16, 0.17 on PET-MAD."}, "top": {"outermost_cations_to_the_electrode's_first_plane_A": 2.46, "that_plane's_buckling_A": 0.16, "outermost_non-metals'_heights_beyond_those_cations_A": {"O": [-0.27, 0.38, 0.82, 0.97]}, "contacts_from_the_film_to_the_electrode": [{"pair": "O–Si", "per_nm2": 4.5, "shortest_and_mean_A": [1.69, 1.74]}, {"pair": "Hf–Si", "per_nm2": 20.1, "shortest_and_mean_A": [2.89, 3.13]}, {"pair": "Hf–Ni", "per_nm2": 6.7, "shortest_and_mean_A": [3.06, 3.27]}], "Bader_charge_of_the_electrode's_nearer_half_e_per_nm2": 0.4, "outermost_non-metals'_mean_Bader_charges_e": {"O": -1.41}, "search": "PET-MAD relaxed 192 structures, and DFT tried 4. In J/m² over the chosen one they had 0.00, 0.24, 0.21, 0.25 in r²SCAN+rVV10, roughly, and 0.00, 0.15, 0.22, 0.23 on PET-MAD."}}, "r²SCAN+rVV10_structure": {"formula": "O48Hf24Si24Ni12", "cell_A": [[-3.471, 6.199, 0.0], [-7.237, 0.0, 0.0], [2.588, -1.197, 27.851]], "only_these_atoms_are_printed": "those from 0.7 Å inside the outermost cations' planes to 3.7 Å outside", "atoms_x_y_z_A": "Ni -1.92 2.97 -3.67; Ni -7.18 6.11 -3.58; Ni -3.59 6.04 -3.34; Ni -5.61 3.03 -3.17; Si -8.94 4.97 -2.72; Si -3.68 1.95 -2.67; Si -7.52 1.95 -2.55; Si -5.48 5.15 -2.45; O -8.26 4.71 -1.19; O -8.13 1.77 -0.96; O -5.62 5.34 -0.64; O -3.45 4.19 -0.49; O -5.59 1.16 -0.42; Hf -3.47 6.18 -0.19; Hf -5.15 3.12 -0.06; Hf -3.93 0.03 0.04; Hf -8.98 3.27 0.21; O -3.37 1.95 0.57; O -5.06 5.48 14.01; O -8.58 3.40 14.42; Hf -6.73 4.28 14.52; Hf -3.16 4.25 14.60; Hf -0.97 1.24 14.72; Hf -4.95 1.31 14.93; O -6.59 0.00 15.07; O -2.90 1.62 15.51; O -4.95 3.69 15.67; Si -8.18 4.92 17.04; Si -4.79 4.63 17.18; Si -6.70 1.82 17.18; Si -2.92 1.74 17.20; Ni -2.81 3.86 17.94; Ni -4.80 0.81 17.95; Ni -1.20 0.59 18.01; Ni -6.58 3.80 18.27"}}, "run_times": ["r²SCAN+rVV10 relaxation of the film's bulk crystal in VASP (12 atoms): 676 s on 32 vCPUs (AMD EPYC).", "r²SCAN+rVV10, PBEsol, LDA, RPBE, TASK band edges of the film's bulk crystal in VASP (12 atoms): 71 s on 32 vCPUs (AMD EPYC).", "HSE06 band edges of the film's bulk crystal in VASP (12 atoms): 1,942 s on 32 vCPUs (AMD EPYC).", "r²SCAN+rVV10 Berry phases and PBEsol optical permittivity of the film's bulk crystal in VASP (12 atoms): 841 s on 32 vCPUs (AMD EPYC).", "r²SCAN+rVV10 relaxation of an electrode's bulk crystal in VASP (12 atoms): 1,356 s on 16 vCPUs (AMD EPYC).", "search for an interface's structure with the learned potential PET-MAD, 2 runs (72 atoms): 466 to 518 s each on 32 vCPUs (AMD EPYC).", "first relaxation of a capacitor with the learned potential PET-MAD, 8 runs (84 to 108 atoms): 14 to 24 s each on 8 vCPUs (AMD EPYC).", "r²SCAN+rVV10 relaxation of a capacitor in VASP, with steps from PET-MAD, 8 runs (84 to 108 atoms): 839 to 2,077 s each on 32 vCPUs (AMD EPYC).", "r²SCAN+rVV10 single point of a capacitor in VASP, with Bader charges by critic2 (108 atoms): 761 s on 32 vCPUs (AMD EPYC).", "PBEsol, LDA, RPBE single points of a capacitor in VASP (108 atoms): 733 s on 32 vCPUs (AMD EPYC).", "PBEsol single point of a capacitor in VASP (108 atoms): 478 s on 32 vCPUs (Intel Xeon).", "r²SCAN+rVV10 single point of a capacitor with spin in VASP (108 atoms): 1,269 s on 32 vCPUs (Intel Xeon).", "single points of a capacitor in VASP, with no result: 1,011 s on 32 vCPUs (AMD EPYC).", "r²SCAN+rVV10 band edges and Berry phase of a crystal that repeats the film's middle in VASP (12 atoms): 88 s on 32 vCPUs (AMD EPYC)."]}